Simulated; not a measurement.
{"material": "amorphous Si₀.₆La₀.₄O₁.₃₁N₀.₃₃ on Si", "family": "amorphous insulators on silicon, germanium and other cubic channels", "design": {"channel": "Si", "host": "Si", "guest": "La", "share": 0.4, "nitrogen": 0.2}, "what": "one cell of amorphous Si₀.₆La₀.₄O₁.₃₁N₀.₃₃", "formula": "La16N12O54Si24", "method": "Quenched from the melt with the learned potential PET-MAD, which also gave the vibrations, and relaxed with its cell in r²SCAN (our DFT code). The gap with vibrations is from one snapshot, so its difference from the gap at rest is noisy. A gap is at Γ. It passes over one filled level for every 20 anions, and up to as many empty ones that are spread over fewer than ten atoms. The optical permittivity is from r²SCAN in VASP.", "check_against_measurements": {"summary": "This method failed its check, against internal photoemission from one group on 12 channels and photoemission from seven groups on silicon. Between channels, a change in the insulator's conduction edge over the channel's valence edge was 0.68 eV off (root mean square), where 0.5 was allowed and predicting no change gives 0.70. A change of insulator was 0.69 eV off for electrons, against 0.64, and 0.87 for holes, against 0.92. Without silica, both were about twice as far off as predicting no change. Against internal photoemission, the conduction edges of insulators other than silica lay 0.5 eV too low on silicon, on average, and 0.5 eV too high on germanium. Barriers for holes were 0.7 eV too high on average, and Al₂O₃'s and HfO₂'s on silicon 0.9 to 2.3 eV too high. Nine of the alloy channels weren't compared, SiGe among them. The channel's gap, which the barrier for electrons subtracts, is unchecked, as are the density, the permittivity and the bonds.", "properties": {}}, "caveats": ["By our own rule, a cell is partly crystallised if its cations' strongest Bragg peak is over half a perfect crystal's. Glassy ones have 0.15 to 0.4 of it, and some lie between.", "The hybrid's gaps of these glasses can miss those of real films by about 2 eV either way. Silica's is 9.9 eV against a measured 8.9 (Afanas'ev and Stesmans, 2000)."], "quench_ps": 13.8, "partly_crystallised": false, "density_g_cm3": 4.043, "optical_permittivity_zz": 3.119, "gap_ev": {"r2scan": 3.806, "hse06": 4.807, "dielectric_dependent_pbe0": 6.141, "dielectric_dependent_pbe0_with_vibrations": 5.941}, "cations": {"La": {"anions_around": 6.625, "median_bond_angstrom": 2.515}, "Si": {"anions_around": 4.0, "median_bond_angstrom": 1.654}}, "largest_force_left_ev_angstrom": 0.043, "structure_from_learned_potential": {"lattice_angstrom": [[11.653, 0.0, 0.0], [0.0, 11.653, 0.0], [0.0, 0.0, 11.653]], "sites_fractional": [["La", 0.2631, 0.7397, 0.4849], ["O", 0.6244, 0.2575, 0.7472], ["O", 0.3613, 0.2583, 0.3834], ["La", 0.145, 0.1915, 0.8852], ["Si", 0.1877, 0.0137, 0.4358], ["O", 0.7196, 0.7567, 0.4264], ["O", 0.6699, 0.7814, 0.0365], ["Si", 0.2992, 0.1923, 0.2729], ["O", 0.4862, 0.6071, 0.8646], ["O", 0.5346, 0.9314, 0.8999], ["O", 0.1546, 0.8967, 0.1693], ["O", 0.6563, 0.3585, 0.2442], ["O", 0.809, 0.5761, 0.5314], ["N", 0.9488, 0.3944, 0.5888], ["Si", 0.6897, 0.6303, 0.4768], ["La", 0.5818, 0.7222, 0.2438], ["Si", 0.3237, 0.7191, 0.2223], ["O", 0.4647, 0.025, 0.6897], ["La", 0.6267, 0.1628, 0.22], ["Si", 0.7093, 0.2472, 0.6376], ["O", 0.8381, 0.2079, 0.6855], ["La", 0.3578, 0.0017, 0.0446], ["Si", 0.8883, 0.3349, 0.9189], ["Si", 0.6499, 0.304, 0.8799], ["O", 0.6785, 0.9525, 0.7213], ["O", 0.0574, 0.993, 0.824], ["O", 0.1918, 0.7191, 0.2829], ["Si", 0.3374, 0.0582, 0.6417], ["N", 0.76, 0.3936, 0.8904], ["O", 0.2535, 0.8741, 0.9004], ["O", 0.8338, 0.4106, 0.3798], ["O", 0.3878, 0.8499, 0.2347], ["Si", 0.1602, 0.2249, 0.5669], ["La", 0.8621, 0.9892, 0.7587], ["O", 0.1143, 0.1279, 0.4746], ["Si", 0.1024, 0.8292, 0.2791], ["O", 0.0664, 0.2101, 0.6705], ["N", 0.76, 0.9837, 0.9563], ["O", 0.4329, 0.4039, 0.5278], ["Si", 0.4917, 0.7282, 0.6078], ["La", 0.9079, 0.8101, 0.473], ["O", 0.0515, 0.4438, 0.2016], ["La", 0.121, 0.4876, 0.6847], ["Si", 0.6386, 0.9176, 0.0022], ["Si", 0.9513, 0.2957, 0.691], ["Si", 0.778, 0.1197, 0.9982], ["O", 0.5366, 0.3803, 0.9059], ["La", 0.9455, 0.2294, 0.2622], ["N", 0.2985, 0.9775, 0.5261], ["O", 0.2512, 0.0407, 0.7503], ["Si", 0.9418, 0.4937, 0.118], ["Si", 0.7413, 0.072, 0.4579], ["La", 0.4608, 0.4587, 0.3123], ["O", 0.2868, 0.4712, 0.7989], ["Si", 0.8333, 0.4361, 0.519], ["O", 0.9418, 0.8108, 0.6818], ["O", 0.1765, 0.339, 0.0312], ["O", 0.598, 0.6378, 0.5864], ["O", 0.9804, 0.9228, 0.0371], ["O", 0.1589, 0.0745, 0.0429], ["N", 0.6466, 0.5526, 0.3637], ["O", 0.5064, 0.8058, 0.7213], ["N", 0.4001, 0.6452, 0.32], ["N", 0.3067, 0.1978, 0.6065], ["N", 0.4054, 0.1745, 0.1775], ["O", 0.3189, 0.6926, 0.0872], ["N", 0.8162, 0.5334, 0.1807], ["O", 0.6557, 0.1945, 0.97], ["O", 0.0938, 0.6586, 0.7963], ["Si", 0.7386, 0.4668, 0.2848], ["O", 0.8006, 0.1487, 0.1317], ["O", 0.8793, 0.1864, 0.9247], ["Si", 0.0695, 0.9952, 0.1122], ["Si", 0.1724, 0.3809, 0.1638], ["O", 0.1688, 0.8394, 0.6927], ["O", 0.5499, 0.5629, 0.1389], ["O", 0.4706, 0.8061, 0.4951], ["O", 0.3391, 0.1687, 0.9328], ["O", 0.9703, 0.7863, 0.2671], ["O", 0.8315, 0.9869, 0.52], ["O", 0.1761, 0.2605, 0.2447], ["O", 0.0114, 0.0617, 0.2181], ["O", 0.6402, 0.0154, 0.3776], ["O", 0.9824, 0.5993, 0.039], ["La", 0.3837, 0.325, 0.0253], ["Si", 0.3316, 0.3129, 0.5129], ["O", 0.0836, 0.673, 0.5723], ["N", 0.1929, 0.3598, 0.5229], ["O", 0.7986, 0.1636, 0.3712], ["N", 0.992, 0.35, 0.8195], ["La", 0.6401, 0.5655, 0.9767], ["O", 0.5741, 0.9764, 0.1128], ["La", 0.4501, 0.9687, 0.3842], ["La", 0.8901, 0.7655, 0.0804], ["Si", 0.5492, 0.9336, 0.7571], ["La", 0.4636, 0.4699, 0.7218], ["N", 0.1142, 0.8929, 0.4091], ["O", 0.3776, 0.65, 0.6316], ["O", 0.9272, 0.3674, 0.0503], ["O", 0.7181, 0.3711, 0.575], ["La", 0.2996, 0.6689, 0.8961], ["O", 0.6673, 0.1471, 0.5535], ["O", 0.2605, 0.0637, 0.3214], ["Si", 0.0636, 0.7447, 0.6929], ["Si", 0.1783, 0.9316, 0.7996], ["O", 0.2953, 0.4382, 0.1875]]}, "structure_after_r2scan": {"lattice_angstrom": [[11.678, 0.339, -0.631], [0.339, 11.653, -0.082], [-0.631, -0.082, 11.9]], "sites_fractional": [["La", 0.2765, 0.7628, 0.4876], ["O", 0.619, 0.2644, 0.7294], ["O", 0.3487, 0.262, 0.3917], ["La", 0.1685, 0.1945, 0.8861], ["Si", 0.1776, 0.0242, 0.4315], ["O", 0.7256, 0.7549, 0.4078], ["O", 0.6757, 0.7658, 0.0388], ["Si", 0.2922, 0.1945, 0.277], ["O", 0.4923, 0.614, 0.8714], ["O", 0.546, 0.9229, 0.8954], ["O", 0.1006, 0.8881, 0.1475], ["O", 0.6267, 0.3392, 0.2617], ["O", 0.8233, 0.5752, 0.5223], ["N", 0.9465, 0.3996, 0.6176], ["Si", 0.7016, 0.6318, 0.4593], ["La", 0.565, 0.7153, 0.2289], ["Si", 0.3133, 0.7346, 0.2358], ["O", 0.4835, 0.0208, 0.6798], ["La", 0.6289, 0.1283, 0.2185], ["Si", 0.7091, 0.258, 0.6342], ["O", 0.8417, 0.2093, 0.6816], ["La", 0.339, 0.9799, 0.0737], ["Si", 0.8831, 0.3027, 0.9288], ["Si", 0.6382, 0.2914, 0.869], ["O", 0.7025, 0.9873, 0.7676], ["O", 0.0897, 0.0082, 0.8054], ["O", 0.1824, 0.7308, 0.2801], ["Si", 0.3476, 0.0583, 0.6409], ["N", 0.7524, 0.3698, 0.8988], ["O", 0.2725, 0.8702, 0.8994], ["O", 0.8196, 0.3783, 0.4055], ["O", 0.3568, 0.8685, 0.2654], ["Si", 0.1552, 0.2284, 0.5684], ["La", 0.8911, 0.9987, 0.7619], ["O", 0.0996, 0.1348, 0.4762], ["Si", 0.0825, 0.8378, 0.2713], ["O", 0.0801, 0.2184, 0.6759], ["N", 0.7395, 0.9815, 0.0448], ["O", 0.4116, 0.4097, 0.5378], ["Si", 0.5241, 0.7411, 0.6003], ["La", 0.9096, 0.8192, 0.4646], ["O", 0.0668, 0.4712, 0.1703], ["La", 0.1229, 0.4987, 0.6624], ["Si", 0.6242, 0.9016, 0.0188], ["Si", 0.9565, 0.2909, 0.7053], ["Si", 0.7601, 0.1172, 0.0105], ["O", 0.5255, 0.37, 0.8986], ["La", 0.9317, 0.234, 0.2543], ["N", 0.293, 0.9817, 0.5256], ["O", 0.2867, 0.0366, 0.7543], ["Si", 0.9256, 0.4725, 0.1189], ["Si", 0.7461, 0.0763, 0.4581], ["La", 0.4601, 0.46, 0.3415], ["O", 0.2936, 0.4916, 0.7772], ["Si", 0.8298, 0.434, 0.5329], ["O", 0.9603, 0.8247, 0.6703], ["O", 0.2035, 0.3533, 0.0199], ["O", 0.6185, 0.6436, 0.5626], ["O", 0.9641, 0.9316, 0.9704], ["O", 0.1475, 0.0663, 0.0315], ["N", 0.6523, 0.5463, 0.3527], ["O", 0.5786, 0.811, 0.7091], ["N", 0.3997, 0.6513, 0.3257], ["N", 0.3066, 0.1994, 0.6078], ["N", 0.4066, 0.1524, 0.2088], ["O", 0.3234, 0.7254, 0.1016], ["N", 0.8233, 0.4478, 0.2013], ["O", 0.638, 0.1719, 0.9397], ["O", 0.1137, 0.6694, 0.7872], ["Si", 0.7281, 0.4328, 0.2949], ["O", 0.7698, 0.1972, 0.1244], ["O", 0.8625, 0.1573, 0.9355], ["Si", 0.0417, 0.9997, 0.0699], ["Si", 0.1822, 0.3897, 0.149], ["O", 0.1907, 0.8434, 0.6864], ["O", 0.5483, 0.5568, 0.1264], ["O", 0.4797, 0.8247, 0.4967], ["O", 0.3533, 0.1556, 0.9678], ["O", 0.9536, 0.7895, 0.263], ["O", 0.8341, 0.9922, 0.5361], ["O", 0.174, 0.2691, 0.2231], ["O", 0.9737, 0.0743, 0.1576], ["O", 0.6418, 0.0114, 0.3839], ["O", 0.8875, 0.5861, 0.0428], ["La", 0.4126, 0.3109, 0.0504], ["Si", 0.3179, 0.3143, 0.5158], ["O", 0.0964, 0.6862, 0.5633], ["N", 0.1767, 0.3591, 0.518], ["O", 0.8041, 0.1375, 0.3589], ["N", 0.9863, 0.31, 0.8423], ["La", 0.6595, 0.5478, 0.9899], ["O", 0.5397, 0.9254, 0.1193], ["La", 0.4481, 0.9916, 0.398], ["La", 0.8804, 0.7936, 0.0689], ["Si", 0.5776, 0.9401, 0.7646], ["La", 0.4708, 0.4855, 0.7226], ["N", 0.1008, 0.9101, 0.3944], ["O", 0.4125, 0.673, 0.6278], ["O", 0.9415, 0.3438, 0.0536], ["O", 0.7149, 0.3884, 0.5886], ["La", 0.312, 0.6627, 0.909], ["O", 0.6718, 0.1691, 0.5337], ["O", 0.2381, 0.0778, 0.3242], ["Si", 0.0842, 0.756, 0.6839], ["Si", 0.2079, 0.9362, 0.7914], ["O", 0.3086, 0.432, 0.1953]]}, "run_times": ["r²SCAN and HSE06 on the channel's crystal in our DFT code (8 atoms): 26 s on 16 vCPUs (Intel Xeon).", "melt, quench and vibrations of the glass with PET-MAD, 6 runs (106 atoms): 914 to 2,128 s each on 4 vCPUs (AMD EPYC, Intel Xeon).", "r²SCAN relaxation of the glass in our DFT code, 6 runs (106 atoms): 327 to 614 s each on 16 vCPUs (AMD EPYC, Intel Xeon).", "levels of the glass in our DFT code, once with HSE06 and twice with dielectric-dependent PBE0, 6 runs (106 atoms): 244 to 851 s each on 16 vCPUs (AMD EPYC, Intel Xeon).", "melt and quench of the insulator on the channel with PET-MAD, 10 runs (221 atoms): 563 to 2,704 s each on 16 vCPUs (AMD EPYC, Intel Xeon).", "r²SCAN relaxation of the stack in our DFT code, 10 runs (221 atoms): 109 to 311 s each on 16 vCPUs (AMD EPYC, Intel Xeon)."]}